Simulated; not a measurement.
{"formula": "BaMoO4", "space_group": "I4_1/a", "property": "an insulator's optical gap, which is its quasiparticle gap less the exciton's binding", "method": {"name": "G₀W₀ with the Bethe–Salpeter equation, starting from the crystal as relaxed in r²SCAN", "program": "dft", "as_run": ["Optical gap by G₀W₀ and the Bethe–Salpeter equation, in the DFT code, from r²SCAN's states on its structure from r²SCAN. Spin–orbit coupling, phonons and the ions' screening are left out."], "by_quantity": ["optical gap: G₀W₀ and the Bethe–Salpeter equation, for the lowest exciton, which may be dark or indirect"], "in_general": "The lowest singlet exciton's binding energy is taken off G₀W₀'s gap from r²SCAN, which copper can make 1 eV too low. Spin–orbit coupling, phonons and the ions' screening are left out. The result missed 45 measured optical gaps above 3 eV by 0.4 eV on average, against HSE06's 0.8. It was 0.3 eV too high in d⁰ and f⁰ oxides under 5 eV, probably partly because our basis is incomplete, and averaged 0.3 too low above 5 eV. The DFT code calculates the quasiparticle levels and solves the equation. Our own scripts extrapolate both in k-points and basis, subtract the binding from the gap, and use the Wannier–Mott formula for an exciton that is too wide.", "caveats": ["No parameter was fitted to measurement, but r²SCAN is G₀W₀'s usual start here because it came nearest to measured gaps in tests, which may have included this crystal."]}, "notes": ["Optical gap by G₀W₀ and the Bethe–Salpeter equation, in the DFT code, from r²SCAN's states on its structure from r²SCAN. Spin–orbit coupling, phonons and the ions' screening are left out."], "structure": {"origin_choice": 2, "cell": {"a": 5.615, "c": 12.761}, "sites": [["Ba", "4a", 0, 0.25, 0.125], ["Mo", "4b", 0, 0.25, 0.625], ["O", "16f", 0.1209, 0.0177, 0.7025]], "relaxed_in": "r²SCAN", "starting_structure": "a measured one from the Crystallography Open Database"}, "values": {"optical_gap_by_G₀W₀_and_the_Bethe–Salpeter_equation_in_eV": 4.53, "energy_of_the_lowest_direct_exciton_by_G₀W₀_and_the_Bethe–Salpeter_equation_in_eV": 4.53, "excess_of_the_least_direct_gap_over_the_band_gap_by_G₀W₀_before_the_exciton_in_eV": 0, "binding_energy_of_the_exciton_that_the_optical_gap_counts_in_eV": 2.08, "band_gap_by_G₀W₀_before_the_exciton_in_eV": 6.61, "is_found_to_have_a_dark_or_weak_lowest_exciton_with_no_bright_line_within_0.4_eV_(counted_as_no_if_its_brightness_isn't_calculated)": false}, "notes_on_the_results": {"notes": ["Band gap by G₀W₀: 6.61 eV, direct, at Γ. Other k-points, in another valley or along a flat band, lie so near an edge in energy that whether the gap is direct is too close to tell. Taken at face value, the valence band is 0.04 eV lower at a point near k = (0.25, 0, 0.5) than at Γ, and the conduction band is 0.02 eV higher at the zone-boundary point k = (0, 0, 1) than at Γ. Here k is in the reciprocal axes of the conventional cell.", "On r²SCAN's bands, all moved by one shift, the equation binds the lowest singlet exciton by 2.17 eV below the least direct gap, with an electronic permittivity of 3.14 in the random-phase approximation, after numerical corrections to the 2.16 and 2.16 eV that meshes of 64 and 125 k-points give. On G₀W₀'s own levels, by a run on a coarse mesh, that becomes 2.08 eV.", "The lowest singlet is dark, with an oscillator strength under 0.0001 per nm³. It sets the optical gap all the same, since it can still absorb a little, by itself or with a phonon. The first bright line lies about 361 meV above it.", "Optical gap: 4.53 eV, with a numerical error of about 0.10 eV."], "on_the_method": {"uncertainty_of_the_calculation": {"optical gap": "0.1 eV"}}}, "run_times": {"this_calculation": ["G₀W₀@r²SCAN quasiparticle energies with their ground state, 5 runs (12 atoms): from 55 s (4 k-points, 505 bands, 100 eV screening cutoff) to 10 min (32 k-points, 505 bands, 100 eV screening cutoff) on 4 vCPUs (Intel Xeon), summing to 25 min.", "G₀W₀@r²SCAN quasiparticle energies with their ground state (12 atoms, 4 k-points, 1,963 bands, 260 eV screening cutoff): 4.9 min on 16 vCPUs (Intel Xeon).", "r²SCAN single point with band energies, 2 runs (12 atoms, 200 k-points): 38 s (bands at 14 k-points) and 44 s (bands at 53 k-points) on 4 vCPUs (Intel Xeon).", "r²SCAN DFPT permittivity and Born charges with their ground state (12 atoms, 75 k-points): 39 s on 16 vCPUs (Intel Xeon).", "BSE@r²SCAN singlet and triplet excitons with their ground state and RPA screening, 5 runs (12 atoms): from 18 s (32 k-points, 16 valence and 11 conduction bands, 162 empty bands in the screening, 50 eV screening cutoff) to 2.1 min (5×5×5 k-mesh, 16 valence and 11 conduction bands, 162 empty bands in the screening, 50 eV screening cutoff) on 16 vCPUs, summing to 5.8 min.", "BSE@G₀W₀@r²SCAN singlet exciton with its quasiparticle energies and ground state (12 atoms, 4×4×4 k-mesh, 16 valence and 11 conduction bands, 457 empty bands in the screening, 100 eV screening cutoff): 11 min on 16 vCPUs (Intel Xeon).", "Together these used 7.8 vCPU-hours."]}}